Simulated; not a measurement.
{"formula": "CuAs2F8", "space_group": "C2/m", "property": "altermagnetism and spin splitting", "method": {"name": "r²SCAN+U+rVV10 (U = 3 eV on Cu)", "program": "dft", "known_error": "Its classing of a given order agreed with a second analysis for all 137 antiferromagnets in our tests, so it is as sure as the calculated order and structure."}, "notes": ["The remaining notes are on the crystal's structure and ground state.", "In our tests on five chlorides and bromides, the gap in r²SCAN with a U was up to 1.5 eV too narrow. We have tested no fluoride, whose gap may be several eV too narrow.", "r²SCAN+U+rVV10 can choose the wrong magnetic order, or give one to a crystal that really has none."], "structure": {"cell": {"a": 9.403, "b": 7.559, "c": 4.745, "beta": 101.64}, "sites": [["Cu", "2a", 0, 0, 0], ["As", "4i", 0.2859, 0, 0.4841], ["F", "4i", 0.1148, 0, 0.7376], ["F", "4i", 0.3927, 0, 0.2171], ["F", "8j", 0.1667, 0.162, 0.2818]], "relaxed_in": "r²SCAN+U+rVV10 (U = 3 eV on Cu)", "starting_structure": "a calculated one from the Alexandria database"}, "values": {"is_altermagnet": false, "largest_spin_moment_within_a_sphere_μB": 0.76}, "ground_state": {"method": "r²SCAN+U+rVV10", "program": "dft", "energy_above_hull_meV_per_atom": 120, "magnetic_order": "antiferromagnetic"}, "notes_on_the_results": {"notes": ["In the calculated order, spins are opposed in all of the Cu–Cu pairs at 4.75 Å and in all at 6.03 Å. The real crystal's pattern can be another.", "It isn't an altermagnet, since a translation takes one spin's atoms to the other's, which makes the two spins' bands the same at every k-point. None of the orders that were searched is one."]}}